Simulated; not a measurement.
{"formula": "SnGe3Te4", "space_group": "Pmn2_1", "property": "Seebeck coefficient against doping and temperature", "of": {"carriers": "electrons"}, "method": {"name": "Boltzmann equation at a constant relaxation time, on HSE06's bands with spin–orbit coupling, as our own script fitted them to its levels and r²SCAN's", "program": "The DFT code and BoltzTraP2 26.3.1", "known_error": "In our tests on 16 doped crystals with gaps under 1 eV in r²SCAN, it missed 66 measured coefficients by 20 μV/K in the median, and nine in ten by under 70."}, "notes": ["BoltzTraP2 interpolated the bands from 671 k-points that symmetry leaves distinct, and misses further points near the edges by about 8 meV.", "The undoped values hang on the gap, and the coefficient above all on the assumption that electrons and holes have the same relaxation time. At 300 and 600 K they hold only for a perfect crystal, since a real one's defects can outnumber so few carriers. At 300 K the coefficient can be tens of μV/K off, since the sums count no state over 18 kT from the Fermi level.", "Each mass is that of one parabolic band with as many electrons and the same conductivity or Seebeck coefficient. Those are of the electrons alone, and count the undoped crystal's own among them.", "The values without an axis are for grains of all orientations side by side.", "While one sign of carrier conducts, the coefficient depends on how the relaxation time changes with energy, and not on its length. The second set of values has scattering in proportion to the density of states, which in doped crystals missed measurements by more, nearly always falling short, and sometimes had the wrong sign.", "Doping only moves the Fermi level in the static crystal's bands, which is crude at 10²¹ per cm³. Phonon drag and polarons are left out, and whether the crystal can be so doped or so heated isn't calculated.", "The remaining notes are on the crystal's structure and ground state.", "Without spin–orbit coupling, a narrow gap in r²SCAN+rVV10 of a compound of Sb, Te, Hg or Tl can be too wide as well as too narrow."], "caution": "Some of these results are doubtful; see the notes after them.", "values": {"net_doping_per_cm3": [1e+18, 1e+19, 1e+20, 1e+21], "seebeck_coefficient_microvolt_per_K": {"300 K": [-435, -256, -137, -65], "600 K": [-593, -420, -248, -127], "900 K": [17, -443, -329, -174]}, "seebeck_coefficient_with_scattering_by_density_of_states_microvolt_per_K": {"300 K": [-311, -135, -36, -15], "600 K": [-435, -265, -107, -44], "900 K": [130, -271, -179, -78]}, "seebeck_coefficient_by_axis_microvolt_per_K": {"a": {"300 K": [-451, -271, -144, -63], "600 K": [-600, -428, -252, -125], "900 K": [58, -436, -329, -171]}, "b": {"300 K": [-420, -243, -138, -71], "600 K": [-589, -423, -255, -131], "900 K": [28, -443, -334, -175]}, "c": {"300 K": [-429, -248, -120, -61], "600 K": [-584, -402, -231, -124], "900 K": [-124, -459, -320, -178]}}, "conductivity_over_relaxation_time_1e18_per_ohm_m_s": {"300 K": [0.083, 0.78, 6.6, 50], "600 K": [0.064, 0.62, 5.8, 48], "900 K": [0.28, 0.59, 5.2, 47]}, "conductivity_over_relaxation_time_by_axis_1e18_per_ohm_m_s": {"a": {"300 K": [0.099, 0.96, 8.9, 69], "600 K": [0.085, 0.83, 8.0, 67], "900 K": [0.4, 0.81, 7.2, 65]}, "b": {"300 K": [0.085, 0.78, 6.0, 51], "600 K": [0.062, 0.6, 5.6, 50], "900 K": [0.29, 0.59, 5.2, 48]}, "c": {"300 K": [0.064, 0.61, 4.7, 29], "600 K": [0.044, 0.43, 3.8, 28], "900 K": [0.14, 0.37, 3.3, 28]}}, "undoped_seebeck_coefficient_microvolt_per_K": {"300 K": 255, "600 K": 216, "900 K": 152}, "undoped_seebeck_coefficient_with_scattering_by_density_of_states_microvolt_per_K": {"300 K": 179, "600 K": 254, "900 K": 217}, "undoped_seebeck_coefficient_by_axis_microvolt_per_K": {"a": {"300 K": 255, "600 K": 246, "900 K": 192}, "b": {"300 K": 429, "600 K": 281, "900 K": 158}, "c": {"300 K": -114, "600 K": -20, "900 K": 16}}, "undoped_conductivity_over_relaxation_time_1e18_per_ohm_m_s": {"300 K": 7.2e-06, "600 K": 0.015, "900 K": 0.29}, "undoped_conductivity_over_relaxation_time_by_axis_1e18_per_ohm_m_s": {"a": {"300 K": 8.4e-06, "600 K": 0.021, "900 K": 0.43}, "b": {"300 K": 9.1e-06, "600 K": 0.018, "900 K": 0.31}, "c": {"300 K": 4.2e-06, "600 K": 0.0075, "900 K": 0.14}}, "undoped_carriers_of_each_sign_per_cm3": {"300 K": 35000000000000.0, "600 K": 8.6e+16, "900 K": 1.9e+18}, "fermi_level_above_the_conduction_band_bottom_eV": {"300 K": [-0.05, 0.01, 0.1, 0.26], "600 K": [-0.2, -0.08, 0.05, 0.24], "900 K": [-0.31, -0.2, -0.02, 0.21]}, "conductivity_mass_in_electron_masses": {"300 K": [0.34, 0.36, 0.43, 0.57], "600 K": [0.45, 0.45, 0.49, 0.58], "900 K": [0.52, 0.52, 0.54, 0.6]}, "seebeck_mass_in_electron_masses": {"300 K": [0.63, 0.71, 1.2, 2.2], "600 K": [1.3, 1.3, 1.6, 2.4], "900 K": [1.9, 1.9, 2.0, 2.5]}, "highest_power_factor_over_relaxation_time_1e10_W_per_m_K2_s": {"300 K": 21, "600 K": 78, "900 K": 140}, "doping_at_that_power_factor_per_cm3": {"300 K": 1e+21, "600 K": 1e+21, "900 K": 1e+21}, "seebeck_coefficient_at_that_power_factor_microvolt_per_K": {"300 K": -65, "600 K": -127, "900 K": -174}, "with_a_coefficient_of_at_least_100_microvolt_per_K": {"highest_power_factor_over_relaxation_time_1e10_W_per_m_K2_s": {"300 K": 16}, "doping_at_that_power_factor_per_cm3": {"300 K": 3e+20}, "seebeck_coefficient_at_that_power_factor_microvolt_per_K": {"300 K": -100}}, "gap_of_these_bands_eV": 0.64}, "structure": {"cell": {"a": 12.126, "b": 6.128, "c": 6.145}, "sites": [["Sn", "2a", 0, 0.2387, 0], ["Ge", "2a", 0, 0.7777, 0.4872], ["Ge", "4b", 0.2495, 0.2838, 0.4846], ["Te", "2a", 0, 0.2435, 0.5167], ["Te", "2a", 0, 0.7458, 0.033], ["Te", "4b", 0.2435, 0.7411, 0.5326]], "relaxed_in": "r²SCAN+rVV10", "starting_structure": "a calculated one from the Alexandria database"}, "ground_state": {"method": "r²SCAN+rVV10", "program": "dft", "energy_above_hull_meV_per_atom": 41, "magnetic_order": "none"}, "notes_on_the_results": {"notes": ["The bands are r²SCAN's, corrected by a fit to HSE06's own levels at 47 k-points. Near the edges the fit misses a point that is left out of it by about 10 meV, on average.", "The bands have a gap of 0.64 eV, against a gap of 0.50 eV in r²SCAN with spin–orbit coupling. HSE06 was made self-consistent on a thin k-mesh, which can widen a narrow gap by about 0.05 eV.", "Within 0.3 eV of their bottom, the conduction bands have minima at the zone-boundary point k = (0, 0.5, 0.5) (one valley, shared by 2 bands), at a point near k = (0, 0.5, 0.38) (2 valleys, 0.21 eV higher) and at a point near k = (0.03, 0.5, 0.43) (2 valleys, 0.28 eV higher). Here k is in the reciprocal axes of the conventional cell. Near the conduction band's bottom the fit misses one of HSE06's own levels by 25 meV, so a valley there may be only the fit's, and the electrons' masses and coefficients may be well off. Valleys with a barrier of under 15 meV between them count as one.", "The undoped crystal's own electrons and holes change the coefficient by 10 μV/K or more up to 10¹⁸ per cm³ at 600 K and up to 10¹⁹ at 900 K, and the second set's often at heavier doping and lower temperature too. Those values, of which some even have their sign reversed, hang on the gap, and on giving electrons and holes the same relaxation time.", "The highest power factor is sought among the dopings of 10¹⁷ to 10²¹ per cm³ that give the coefficient the carriers' own sign, and leave the Fermi level within 0.5 eV of the gap. At 300, 600 and 900 K it is still rising at one of those limits. At 300 K its coefficient is under 100 μV/K in size, so the carriers' own conduction of heat would leave a poor thermoelectric."]}, "run_times": {"this_property": ["r²SCAN single point, 2 runs (16 atoms): 14 s (18 k-points) and 39 s (100 k-points) on 4 vCPUs (AMD EPYC).", "r²SCAN single point with band energies, 4 runs (16 atoms, 48 k-points): from 17 s (bands at 26 k-points) to 39 s (bands at 65 k-points) on 16 vCPUs, summing to 1.8 min.", "r²SCAN single point with band energies (16 atoms, 48 k-points, bands at 7 k-points): 32 s on 4 vCPUs (AMD EPYC).", "r²SCAN+SOC single point with band energies, 17 runs (16 atoms, 48 k-points): from 50 s (bands at 11 k-points) to 2.4 min (bands at 51 k-points) on 16 vCPUs, summing to 30 min.", "Gaussian-process model of a hybrid's correction to the bands, 4 runs: 10 to 14 s each on 4 vCPUs (AMD EPYC), summing to 48 s.", "HSE06+SOC single point with band energies, 6 runs (16 atoms, 8 k-points, light settings): from 4.3 min (bands at 6 k-points) to 5.1 min (bands at 9 k-points) on 32 vCPUs (AMD EPYC), summing to 28 min.", "BoltzTraP2, band interpolation and Boltzmann transport (16 atoms, 46 bands, 671 irreducible k-points): 19 s on 4 vCPUs (AMD EPYC).", "BoltzTraP2, band interpolation and search for valleys (16 atoms, 46 bands, 671 irreducible k-points): 13 s on 4 vCPUs (AMD EPYC).", "Together these used 24 vCPU-hours."]}}